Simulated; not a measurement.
{"formula": "Co2NiIrAl4", "space_group": "R-3m", "property": "magnetic ground state among collinear orders", "method": {"name": "r²SCAN", "program": "dft", "known_error": "On metals of V to Ni other than oxides and halides in our tests, it told rightly whether a magnet has a net moment or is an antiferromagnet in 82 of 96, made strong magnets' net moments 14% too large on average, and gave moments to 13 of 22 that have no magnetic order."}, "notes": ["The moments are spins alone, and a site's is that within a sphere whose radius is about 0.4 of its atom's shortest bond.", "The values with spin–orbit coupling rest on a further run, with no atom moved and the spins started along c. All the others leave it out.", "r²SCAN puts the magnetic metals Cr, Fe and Co too low in energy beside many of their compounds, so one that has been made can seem unstable, most of all where that element is among its competing phases.", "r²SCAN can give a metal moments that are too large, or that the real one lacks, and can choose the wrong order."], "caution": "Some of these results are doubtful; see the notes after them.", "structure": {"cell": {"a": 4.107, "c": 20.11}, "sites": [["Co", "6c", 0, 0, 0.2512], ["Ni", "3a", 0, 0, 0], ["Ir", "3b", 0, 0, 0.5], ["Al", "6c", 0, 0, 0.1233], ["Al", "6c", 0, 0, 0.3735]], "relaxed_in": "r²SCAN", "starting_structure": "a calculated one from the Alexandria database"}, "values": {"magnetic_order": "antiferromagnetic", "kind_of_order_is_decided_in_this_method": true, "net_moment_μB_per_formula_unit": 0.0, "site_moments_μB": {"Co": [1.17, -1.17], "Ni": [0.15, -0.15]}, "with_spin_orbit": {"sizes_of_spin_moments_μB": {"Co": 1.17, "Ni": 0.16}}, "without_it_on_the_same_k_points": {"sizes_of_spin_moments_μB": {"Co": 1.17, "Ni": 0.16}}, "list_of_orders": [{"order": "the ground state's order (spins opposed in 1/3 of the Co–Ni pairs at 2.89 Å, 2/3 of the Co–Co pairs at 4.08 Å and 2/3 at 4.12 Å)", "energy_meV_per_magnetic_atom": -12.4}, {"order": "parallel spins (0.9 μB on Co and 0.4 μB on Ni)", "energy_meV_per_magnetic_atom": 0}, {"order": "spins opposed in none of the Co–Ni pairs at 2.89 Å, none of the Co–Co pairs at 4.08 Å and all at 4.12 Å (0.4 μB on Ni)", "energy_meV_per_magnetic_atom": 3.8}]}, "ground_state": {"method": "r²SCAN", "program": "dft", "energy_above_hull_meV_per_atom": 6}, "notes_on_the_results": {"notes": ["By their coarse meshes of k-points, the list's energies can be several meV off.", "Spins are opposed in 2/3 of the Co–Co pairs at 4.07 Å and in 2/3 at 4.11 Å. The spins form alternating (110) layers, 2.1 Å apart.", "This is the lowest state found from 11 collinear starts. The list's distances and energies, per Co, are from rougher runs with fewer k-points, on the structure relaxed from parallel spins. With the two compared states relaxed and with the full k-points, this state lies 21 meV per Co below parallel spins. The list leaves out further states, from +41 up.", "In its magnetic order, a distortion strains the crystal by up to 0.4% and shifts atoms by up to 0.01 Å, which is averaged out in the structure that is given."]}}